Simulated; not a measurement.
{"formula": "CsCu3O2", "space_group": "P-3m1", "property": "band gap under pressure", "method": {"name": "r²SCAN, from cells of slightly less and more volume with the shape and atoms relaxed, at 0 K", "program": "dft", "known_error": "In our tests of r²SCAN on nine mostly stiff crystals without moments, the gap's dE/d ln V was on average 1.0 eV from the measured one and its dE/dP 7 meV per GPa, though a soft crystal's error per GPa can be many times that."}, "notes": ["The remaining notes are on the crystal's structure and ground state.", "r²SCAN puts Cu's and Ag's filled d levels too high, so such a compound's gap is typically 0.8 to 1.5 eV too narrow, and can close."], "values": {"gap_slope_with_pressure_meV_per_GPa": 57.5, "gap_slope_with_log_volume_eV": -1.15, "least_direct_gap_slope_with_log_volume_eV": -1.17, "hydrostatic_bulk_modulus_GPa": 19.9}, "structure": {"cell": {"a": 5.106, "c": 5.59}, "sites": [["Cs", "1a", 0, 0, 0], ["Cu", "3f", 0.5, 0, 0.5], ["O", "2d", "1/3", "2/3", 0.3047]], "relaxed_in": "r²SCAN", "starting_structure": "a measured one from the Crystallography Open Database"}, "ground_state": {"method": "r²SCAN", "program": "dft", "energy_above_hull_meV_per_atom": 0, "band_gap_eV": 1.74, "magnetic_order": "none"}, "notes_on_the_results": {"notes": ["With 2% less and more volume (steps of 0.02 in ln V), and the shape and atoms relaxed, the pressure changes by +0.42 and −0.38 GPa, which is a bulk modulus of 19.9 GPa. Each 1% of volume changes a by 0.21% and c by 0.58%.", "The r²SCAN gap changes by +22 meV when squeezed and by −24 meV when stretched, so dE/d ln V is −1.15 eV and dE/dP is 57.5 meV per GPa.", "The least direct gap changes by +23 meV when squeezed and by −24 meV when stretched, so its dE/d ln V is −1.17 eV and its dE/dP is 58.6 meV per GPa."]}, "run_times": {"this_property": ["r²SCAN relaxation in a fixed cell, 7 runs (6 atoms, 448 k-points): from 10 s (1 step) to 15 s (3 steps) on 4 vCPUs (AMD EPYC), summing to 89 s.", "r²SCAN single point with band energies, 3 runs (6 atoms, 100 k-points): from 7 s (bands at 27 k-points) to 7 s (bands at 26 k-points) on 4 vCPUs (AMD EPYC), summing to 21 s.", "Together these used 7.3 vCPU-minutes."]}}